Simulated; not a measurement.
{"formula": "PbMnPtO6", "space_group": "P-31c", "property": "relaxed structure and formation energy", "method": {"name": "r²SCAN", "program": "our DFT code", "known_error": "On oxides and halides in our tests, it missed measured formation enthalpies by 0.07 eV per atom and volumes by 1% on average. Its competing phases and elements may have used any of our builds. Put on one zero, their energies agreed within 0.13 meV per atom in nine of ten, but about one magnetic run in fifty ended in another state."}, "notes": ["A learned potential took the relaxation's first steps, and DFT finished it. No distortion of lower symmetry was looked for, except any that an order of spins or orbitals brings, so the crystal may be unstable against one.", "The values with spin–orbit coupling rest on a further run, with no atom moved and the spins started along c. All the others leave it out. In our tests on six compounds, our DFT code and VASP differed by 0.01 eV per atom on average in the coupling's effect on the formation energy.", "The hull is built from a list of measured and predicted phases of these elements, in the same method. Most of those were relaxed by a learned potential and then loosely by DFT, which in a few left the potential's cell as it was.", "In our tests the cohesive energies of 22 transition metals missed by 0.4 eV per atom on average, and a compound carries its elements' errors in proportion.", "Without spin–orbit coupling, which lowers free atoms of Tl, Pb, Bi and Po, the cohesive energy is too high.", "Our list of phases has no other structure of this formula, so none was compared.", "Its gap is called direct or indirect in the zone of the magnetic cell, which is twice as large as the crystal's primitive cell and folds its bands.", "r²SCAN can choose the wrong magnetic order, or give one to a crystal that really has none."], "caution": "Some of these results are doubtful; see the notes after them.", "values": {"formation_energy_eV_per_atom": -1.205, "energy_above_hull_meV_per_atom": 43, "cohesive_energy_eV_per_atom": 4.4, "band_gap_eV": 0.17, "gap_is_direct": false, "least_direct_gap_eV": 0.26, "density_g_per_cm3": 8.92, "volume_Å3_per_atom": 11.45, "magnetic_order": "antiferromagnetic", "kind_of_order_is_decided_in_this_method": true, "net_moment_μB_per_formula_unit": 0.0, "formation_energy_with_spin_orbit_eV_per_atom": -1.185, "band_gap_with_spin_orbit_eV": 0.16, "dimensions_of_bonding": 3, "is_polar": false, "nearest_neighbours_Å": {"Mn–O": 1.89, "Pt–O": 1.99, "Pb–O": 2.22}, "neighbours": {"Pb": "6 O at 2.22 Å [PbO₆ octahedron]", "Mn": "6 O at 1.89 Å [MnO₆ octahedron, angles 85 to 92°]", "Pt": "6 O at 1.99 Å [PtO₆ octahedron, angles 80 to 94°]", "O": "1 Mn at 1.89 Å, 1 Pt at 1.99 Å and 1 Pb at 2.22 Å"}, "shortest_distances_of_other_pairs_Å": {"Mn–Pt": 2.93, "Pb–Mn": 3.73, "Pb–Pt": 3.73}, "lowest_mixture_of_other_formulas": [{"formula": "Pb3Pt4O14", "space_group": "R-3m", "share_of_atoms": 0.583, "formation_energy_eV_per_atom": -0.84, "structure_is_from": "our own calculations"}, {"formula": "PbMn2O6", "space_group": "P-31m", "share_of_atoms": 0.25, "formation_energy_eV_per_atom": -1.692, "structure_is_from": "Alexandria"}, {"formula": "MnO2", "space_group": "P4_2/mnm", "share_of_atoms": 0.167, "formation_energy_eV_per_atom": -2.008, "structure_is_from": "the Materials Project"}], "energy_above_that_mixture_meV_per_atom": 43}, "structure": {"cell": {"a": 5.069, "c": 9.259}, "sites": [["Pb", "2b", 0, 0, 0], ["Mn", "2c", "1/3", "2/3", 0.25], ["Pt", "2d", "2/3", "1/3", 0.25], ["O", "12i", 0.015, 0.3688, 0.1353]], "relaxed_in": "r²SCAN", "before_relaxation": {"source": "a calculated one from the Alexandria database", "space_group": "P-31c", "cell": {"a": 5.171, "c": 9.482}, "sites": [["Pb", "2b", 0, 0, 0], ["Mn", "2c", "1/3", "2/3", 0.25], ["Pt", "2d", "2/3", "1/3", 0.25], ["O", "12i", 0.0109, 0.37, 0.1358]]}}, "notes_on_the_results": {"notes": ["Through its 6 O, Pb shares corners with 6 Mn and 6 Pt. Through its 6 O, Mn shares edges with 3 Pt, and corners with 6 Pb. Through its 6 O, Pt shares edges with 3 Mn, and corners with 6 Pb.", "The formation energy is relative to fcc Pb, antiferromagnetic δ-Mn (lower in r²SCAN than its usual form), fcc Pt and O₂ molecules.", "Spin–orbit coupling changes the gap by at most a third, and on average narrows the direct gaps by under a third of the least one, so the bands are taken not to be inverted by it. Its band edges weren't searched for again with spin–orbit coupling, so its gap with that may be too wide.", "Without a U, the gap in r²SCAN of a compound with moments on an open d shell can be several times too narrow."]}, "run_times": {"relaxation_and_ground_state": ["The learned potential PET-OMat, first guess at the structure, which DFT may not use (18 atoms): 9 s on 4 vCPUs (Intel Xeon).", "Our DFT code, r²SCAN single point, 11 runs (18 atoms): from 5 s (144 k-points, light settings) to 23 s (144 k-points, spin-polarised, light settings) on 4 vCPUs, summing to 2.0 min.", "Our DFT code, r²SCAN single point, 9 runs (spin-polarised): from 9 s (18 atoms, 256 k-points) to 56 s (36 atoms, 300 k-points) on 16 vCPUs, summing to 2.6 min.", "Our DFT code, r²SCAN relaxation (18 atoms, 108 k-points, spin-polarised, 6 steps): 11 s on 16 vCPUs (AMD EPYC).", "Our DFT code, r²SCAN single point with band energies, 3 runs (36 atoms, spin-polarised): from 13 s (45 k-points, bands at 17 k-points) to 3.6 min (300 k-points, bands at 114 k-points) on 16 vCPUs, summing to 4.7 min.", "Our DFT code, r²SCAN+SOC single point with band energies (36 atoms, 45 k-points, bands at 17 k-points): 68 s on 16 vCPUs (AMD EPYC).", "Together these used 2.4 vCPU-hours."]}}